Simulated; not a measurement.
{"formula": "Rb2Cr2O(AsO4)2", "space_group": "Pnma", "property": "orbital make-up of the electronic states", "method": {"name": "r²SCAN+U (U = 1 eV on Cr), with Löwdin's projections of the states", "program": "our DFT code", "known_error": "In our tests on eleven compounds of Cr to Ni, VASP's U, which acts on other orbitals than our DFT code's, gave the d states 1 to 9 points more of the valence edge, in one made the lowest empty state another band's, and moved the d states' centre up by up to 0.4 eV and the anion's p down by up to 0.6 in the five where those were compared, while another choice of orbitals often changes a share by 10 to 60% of itself."}, "notes": ["Our DFT code projects the states on free atoms' orbitals, made orthogonal by Löwdin's method, and our own script averages over energy, so counts and shares are approximate.", "A shell's centre is the mean energy of the middle 80% of its filled states, over all its element's atoms, and its marks are the means around their 10% and 90% points. Its count includes its share of the bonds, so a formally empty shell has one too.", "What a shell has below the lowest energy that is counted, as in the 2s bands of N, O and F, is left out, so its count can be short.", "Energies are from the valence-band top, and states are counted down to −12 eV, or −17 for Rb 4p and As 4s. A shell may have gaps between its marks, so its centre is a mean and needn't be a level. Weight in a distant band can pull a mark far out, and the centre too.", "The U lowers the filled states of the shell that it acts on and raises the empty ones, so these figures depend on its size.", "The shares of the highest filled and the lowest empty state are means over any states that are degenerate with them. Those within 0.3 eV can differ, since a flatter band nearby can outweigh that state.", "The rest of the states lies in shells that aren't named, such as most elements' outer s, or in no orbital, as between the atoms. Most metals' empty p shells aren't projected on, so their neighbours' counts and shares take in part of that weight.", "These states are calculated without spin–orbit coupling, which would split Rb 4p.", "The remaining notes are on the crystal's structure and ground state.", "In our tests on oxides, the gap in r²SCAN with a U missed measured ones by 0.5 eV on average, and was about as often too wide as too narrow.", "r²SCAN+U can choose the wrong magnetic order, or give one to a crystal that really has none."], "caution": "The crystal's structure or ground state is in some doubt; see the notes after the results.", "structure": {"cell": {"a": 8.582, "b": 5.678, "c": 18.519}, "sites": [["Rb", "4c", 0.0358, 0.25, 0.2303], ["Rb", "4c", 0.1024, 0.25, 0.6377], ["Cr", "4a", 0, 0, 0], ["Cr", "4c", 0.2229, 0.25, 0.4416], ["As", "4c", 0.1806, 0.25, 0.8601], ["As", "4c", 0.3241, 0.25, 0.0536], ["O", "4c", 0.0055, 0.25, 0.478], ["O", "4c", 0.0366, 0.25, 0.9267], ["O", "4c", 0.0882, 0.25, 0.7821], ["O", "4c", 0.3122, 0.25, 0.1427], ["O", "4c", 0.4465, 0.25, 0.4335], ["O", "8d", 0.2033, 0.5075, 0.3694], ["O", "8d", 0.2293, 0.0038, 0.0198]], "relaxed_in": "r²SCAN+U (U = 1 eV on Cr)", "starting_structure": "a calculated one from the Materials Project"}, "values": {"filled_shells": {"Rb 4p": {"electrons_per_atom": 6.0, "centre_eV": -9.64, "lower_mark_eV": -9.9, "upper_mark_eV": -9.3}, "Cr 3d": {"electrons_per_atom": 4.1, "centre_eV": -2.46, "lower_mark_eV": -5.7, "upper_mark_eV": -0.5}, "As 4s": {"electrons_per_atom": 0.5, "centre_eV": -9.63, "lower_mark_eV": -10.1, "upper_mark_eV": -7.4}, "As 4p": {"electrons_per_atom": 1.2, "centre_eV": -5.77, "lower_mark_eV": -7.4, "upper_mark_eV": -3.0}, "O 2p": {"electrons_per_atom": 5.0, "centre_eV": -3.54, "lower_mark_eV": -6.9, "upper_mark_eV": -1.6}}, "shares_within_0.3_eV_of_the_valence_band_top_percent": {"Cr 3d": 55, "O 2p": 41, "the rest": 4}, "shares_within_0.3_eV_of_the_conduction_band_bottom_percent": {"Cr 3d": 66, "O 2p": 15, "As 4s": 4, "As 4p": 3, "the rest": 12}, "shares_of_the_highest_filled_state_percent": {"Cr 3d": 51, "O 2p": 44, "As 4p": 1, "the rest": 4}, "shares_of_the_lowest_empty_state_percent": {"Cr 3d": 66, "O 2p": 14, "As 4s": 4, "As 4p": 3, "the rest": 13}, "other_spins_edge_below_the_valence_band_top_eV": 0.12, "other_spins_edge_above_the_conduction_band_bottom_eV": 0.04, "top_and_bottom_have_opposite_spins": false}, "ground_state": {"method": "r²SCAN+U", "program": "our DFT code", "energy_above_hull_meV_per_atom": 0, "magnetic_order": "ferrimagnetic", "kind_of_order_is_decided_in_this_method": false}, "notes_on_the_results": {"notes": ["The highest energy at which Rb 4p holds most of the states is −9.23 eV, with no empty range between that and the next filled states.", "The remaining notes are on the crystal's structure and ground state.", "The magnetic order is undecided, since the lowest states are too close to rank with confidence.", "In rougher runs, whose k-points may differ, another magnetic order lies only 1.1 meV per Cr above the one that is given, and has a gap in r²SCAN+U that is about 0.4 eV wider.", "In its magnetic order, a distortion shifts atoms by up to 0.01 Å, which is averaged out in the structure that is given."]}, "run_times": {"this_property": ["Our DFT code, r²SCAN+U single point with density of states (60 atoms, 45 k-points, 210-point k-mesh for the density of states, spin-polarised): 35 min on 16 vCPUs (AMD EPYC)."]}}